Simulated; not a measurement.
{"formula": "HgGa2Po4", "space_group": "I-4", "property": "refractive index and optical absorption", "method": {"name": "r²SCAN+rVV10 by independent particles, moved to HSE06's gap, without excitons, local fields, phonons or spin–orbit coupling", "program": "dft"}, "notes": ["The remaining notes are on the crystal's structure and ground state.", "Nearly all the compounds of Po from which the hull is built are copies of like elements' compounds, so a missing competing phase is likelier than usual.", "Without spin–orbit coupling, the gap in r²SCAN+rVV10 of a compound of Pb, Bi or Po can be far wider than the real one, as it is in PbTe and Bi₂Te₃.", "With spin–orbit coupling a gap in r²SCAN+rVV10 is usually too narrow, so it needn't be nearer the real one than the gap without."], "caution": "Some of these results are doubtful; see the notes after them.", "structure": {"cell": {"a": 6.308, "c": 12.156}, "sites": [["Hg", "2a", 0, 0, 0], ["Ga", "2b", 0, 0, 0.5], ["Ga", "2c", 0, 0.5, 0.25], ["Po", "8g", 0.2177, 0.2559, 0.6412]], "relaxed_in": "r²SCAN+rVV10", "starting_structure": "a guess, made by putting other elements into another crystal's structure, with its cell estimated from like compounds, by learned potentials and a fit to DFT's volumes"}, "values": {"refractive_index_at_589_nm": null, "onset_of_direct_absorption_at_1_per_μm_eV": null}, "ground_state": {"method": "r²SCAN+rVV10", "program": "dft", "energy_above_hull_meV_per_atom": 0, "magnetic_order": "none"}, "notes_on_the_results": {"notes": ["The unshifted direct gap is under 0.15 eV. The dipoles grow as one over that gap, and a shift doesn't shrink them, so the absorption near the edge can be far too high. So none of the figures in these notes is given as a value.", "Optical spectrum by independent particles, in the DFT code with r²SCAN+rVV10, without excitons, local fields, phonons or spin–orbit coupling. Every transition is moved up by 0.23 eV, which makes the least direct gap 0.36 eV, as in HSE06. That is also its band gap.", "The transition across r²SCAN+rVV10's least direct gap, at Γ, is allowed: its Kane energy 2|p|²/m is 8.86 eV, as a mean over polarisations (13 across c and 0.00 along c). That is summed over the 2 transitions within about 0.03 eV of the lowest.", "Averaged over polarisations, absorption reaches 1 per μm (10⁴ cm⁻¹) at 0.42 eV, which is 0.06 eV above the band gap of 0.36 eV, and 10 per μm at 1.68 eV. At 589 nm (2.10 eV) it is 44 per μm.", "Some polarisation reaches 1 per μm at 0.39 eV, and at 0.85 eV all of them do, a spread of 0.46 eV. By axis, it is first reached at 0.39 eV across c and 0.85 eV along c.", "Up to 7 eV, the mean ε₂, smoothed by 0.1 eV, has peaks of 17 at 2.1 eV and 14 at 3.5 eV.", "With the ions held, the mean permittivity is 14.72 in the static limit, for a long-wave index of 3.84 and a birefringence of 0.228. At 589 nm the mean refractive index is 4.15 (4.25 across c and 3.94 along c), with a birefringence of 0.311. That photon's energy lies above the direct gap, so the index there is the real part of a complex one, and can change fast with the wavelength. The mean index doesn't rise from 656 nm to 486, where it is 4.97 and 3.40, so it has no Abbe number.", "Sunlight (AM1.5G) offers 67.4 mA/cm² above the band gap of 0.36 eV, of which a film 500 nm thick on a mirror, with no reflection at its front, absorbs 64.2. With only the radiative loss of a perfect absorber with that gap, the film's efficiency would be 7.3%.", "The shift exceeds the gap that it corrects, so the strength of the absorption near the edge is uncertain. With Po, spin–orbit coupling could lower the edge by anything from almost nothing to about 1.2 eV, and no value from this spectrum is corrected for that. If p, d or f levels of Hg and Po form a band edge, spin–orbit coupling mixes them, which can shrink the spread between polarisations."], "on_the_method": {"known_error": "Our tests don't cover a spectrum that fails its checks."}}, "run_times": {"this_property": ["HSE06 single point with band energies, 3 runs (7 atoms, 75 k-points): from 51 s (bands at 1 k-point) to 75 s (bands at 3 k-points) on 16 vCPUs (Intel Xeon), summing to 3.1 min.", "r²SCAN+rVV10 single point with independent-particle optics, 2 runs (7 atoms, 128 k-points): 97 s (1 k-point for the optics, 11 empty bands) and 18 min (42 empty bands, k·p interpolation between the k-points) on 4 vCPUs (Intel Xeon).", "Together these used 2.1 vCPU-hours."]}}